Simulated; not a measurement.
{"step": "PtCl(CO)2* → PtCl(CO)* + CO*", "face": "PtSi(011)", "about": "Part of a network of reactions for the thermal atomic layer deposition of PtSi on itself. The slab was cut from the crystal at rev-vdW-DF2's lattice (a = 5.657, b = 3.626, c = 5.967 Å), and is 8.2 Å thick, with its lowest 50% of atoms held and Si outermost. In rev-vdW-DF2 it had the lowest surface energy of 37 endings of 9 low-index faces that aren't polar, each in its smallest cell, at chemical potentials midway between those of the film's equilibria with its two neighbouring solids. In rev-vdW-DF2's tests of this slab with Cl, CO and an adatom, a finer k-mesh than the energies' moved an energy of adsorption by up to 0.02 eV (1.4%), and more held layers by 0.11 eV (9.7%), where the percentages are of those energies' mean size.", "method": "Plane-wave PAW DFT in our DFT code. rev-vdW-DF2 made the structures and vibrations, from starts that learned potentials proposed, and r²SCAN+rVV10, optB88-vdW and RPBE are single points on those structures. optB88-vdW is close kin to rev-vdW-DF2, so their agreement shows little, and RPBE has no dispersion, so it binds large fragments too weakly. A star marks what is adsorbed. Each fragment is alone in its cell on a clean face, where a film that grows is crowded and rough. Energies are electronic, with no zero-point energy unless they say so. The slab is Pt48Si48, with its lowest 48 atoms held, in a cell of 1.58 nm² by 25 Å, with a dipole correction. Its k-mesh is 2×2 shifted for structures and 2×2 shifted for energies, which are extrapolated from a Gaussian smearing of 0.2 eV. Each energy had a search for lower electronic states. rev-vdW-DF2's also tested for a magnet, and the other methods have spin only where it found one. Wavenumbers are with the slab held still, so by the reduced mass the stretch of a bond to one of its atoms is too low, by up to about half where that atom is much the lighter. Reactants and products are each at their lowest found, and apart, from runs that aren't among those timed here. Atoms count as bonded within 1.22 times the sum of their covalent radii plus 0.1 Å, and hollows of different stacking aren't told apart.", "search": "The learned potential PET-MAD began 18 scans and 40 guesses with the bonds half made, and refined the lowest, which it also tried at 24 other places. Another learned potential climbed from 32 copies of the lowest tops. A second search began from a low pose of PtCl(CO)2* that DFT had relaxed, and DFT also tried pulling that apart. DFT tried 3 of the lowest paths, and a lower one may exist. Moves between sites and conformers are taken to be faster than the step. One calculator jumped between all these structures, which is the likely cause of any warning on its trajectory's energy.", "known_errors": ["Against 15 barriers of small molecules on Ru, Rh, Ir and NiAl, derived from measurements (three are those of functionals that match molecular beams, one of them RPBE), the mean absolute error was 0.41 eV (46% of the mean size) in rev-vdW-DF2, 0.50 (55%) in r²SCAN+rVV10, 0.35 (39%) in optB88-vdW and 0.16 (18%) in RPBE. On average rev-vdW-DF2 put the 7 from the gas 0.56 eV (77%) too low, the 5 splittings on the surface 0.29 eV (31%) too low and the 3 recombinations 0.28 eV (22%) too high. In rev-vdW-DF2, 29 differences between them of over 0.2 eV (0.87 on average) were 58% off, and 86% had the right sign. So rev-vdW-DF2 missed our pass mark (0.2 eV and 25%, with differences under 50% off and 85% right in sign). RPBE met it. Trends between faces are barely tested. No measured case had a halogen, a precursor or a large ligand, or was on Mo or a silicide.", "In all 26 whole reactions that were checked against tabulated enthalpies (of metal halides, carbonyls and RuO₄), all four methods put the way from the gaseous precursor to the film too far uphill, by a mean 1.6 to 1.9 eV a molecule (47% to 57% of the mean size). Their spread doesn't show this error, and how it's shared among the steps is unknown.", "A random 162 steps were searched again on PET-MAD alone, about three times as hard and from another seed. In rev-vdW-DF2 its top was over 0.1 eV lower (about 14% of a typical barrier) in 24, and that much higher in 11. Only 10 of the lower ones were converged saddles that lead to the products, and those were at most 0.5 eV lower.", "As a test of the program alone, VASP made r²SCAN+rVV10 single points on the same structures for 1099 steps of smaller fragments without spin. Its barriers differed from our DFT code's by a mean 0.004 eV (0.6% of their mean size), and by at most 0.03."], "outcome": "The top is a saddle that was converged on DFT's forces, with a negative curvature along its mode. DFT relaxations from its two sides gave the structures before and after it. Those could stop at 0.05 eV/Å, so either may be a shelf and no true minimum.", "top_above_the_reactants_eV": {"rev-vdW-DF2": 0.52, "r²SCAN+rVV10": 0.53, "optB88-vdW": 0.52, "RPBE": 0.51, "range": "0.02 eV, 4% of their mean size (0.01 eV without RPBE)"}, "reaction_energy_eV": {"rev-vdW-DF2": -0.41, "r²SCAN+rVV10": -0.54, "optB88-vdW": -0.34, "RPBE": -0.64, "range": "0.30 eV, 62% of their mean size (0.20 eV without RPBE)", "signs": "agree"}, "rates": {"about": "By transition-state theory, at kT/h over the highest in free energy of the top and the two sides, with no tunnelling, diffusion or count of equivalent paths. Where two fragments meet, a constant is per site, and is to be multiplied by both coverages. The adsorbate's atoms vibrate harmonically on a rigid slab, with imaginary modes and those under 50 cm⁻¹ raised to that, which understates the entropy of what is loosely bound.", "°C": [200, 300, 400], "forward": {"rev-vdW-DF2_zero_point_change_to_the_top_eV": -0.03, "rev-vdW-DF2_prefactor_over_the_top_at_300_°C_per_s": "1.1e+13", "log10_rate_constant_per_s": {"rev-vdW-DF2": [7.8, 8.8, 9.5], "r²SCAN+rVV10": [7.7, 8.7, 9.4], "optB88-vdW": [7.8, 8.8, 9.5], "RPBE": [7.9, 8.8, 9.5], "range": [0.2, 0.1, 0.1], "range_without_RPBE": [0.1, 0.1, 0.1]}}, "backward": {"rev-vdW-DF2_zero_point_change_to_the_top_eV": -0.03, "rev-vdW-DF2_prefactor_over_the_top_at_300_°C_per_s": "1.4e+12", "log10_rate_constant_per_s": {"rev-vdW-DF2": [2.6, 4.2, 5.4], "r²SCAN+rVV10": [1.0, 3.0, 4.3], "optB88-vdW": [3.3, 4.8, 5.9], "RPBE": [0.2, 2.3, 3.8], "range": [3.1, 2.5, 2.1], "range_without_RPBE": [2.3, 1.8, 1.6]}}}, "in_rev-vdW-DF2": {"apart": {"PtCl(CO)2*": "Pt to 1 Pt; C to 1 Si (×2); Cl to 1 Si", "PtCl(CO)*": "Pt to 2 Pt and 2 Si; Cl to 1 Si", "CO*": "C to 1 Si"}, "along_the_path": {"before": {"eV_against_the_top_on_the_structures_mesh": -0.51, "parting_Pt1–C2_Å": 2.03, "bonded": "Pt to 1 Pt; C to 1 Si (×2); Cl to 1 Si"}, "top": {"eV_against_the_top_on_the_structures_mesh": 0.0, "parting_Pt1–C2_Å": 2.97, "bonded": "Pt to 2 Pt and 1 Si; C to 1 Si (×2); Cl to 1 Si"}, "after": {"eV_against_the_top_on_the_structures_mesh": -0.09, "parting_Pt1–C2_Å": 3.83, "bonded": "Pt to 2 Pt and 1 Si; C to 1 Si (×2); Cl to 1 Si"}}, "at_the_top": {"bonds_to_the_slab_Å": {"Pt1–Si(s)": [2.55], "Pt1–Pt(s)": [2.71, 3.09], "C2–Si(s)": [1.9], "C4–Si(s)": [1.9], "Cl6–Si(s)": [2.16]}, "own_bonds_Å": {"C2–O3": 1.16, "Pt1–C4": 1.97, "C4–O5": 1.19, "Pt1–Cl6": 2.77}, "bader_charge_e": -1.82, "bader_charges_e": {"Pt1": -0.07, "C2": 0.59, "O3": -1.03, "C4": 0.4, "O5": -1.04, "Cl6": -0.67}, "work_function_eV": {"clean": 5.07, "with_it": 5.21}, "d_band_centre_of_the_bonded_atoms_when_clean_eV": -3.4, "largest_move_of_a_slab_atom_Å": 0.16, "wavenumbers_cm-1": "93i 37 44 50 68 79 88 100 202 213 263 310 322 377 399 544 1764 1934", "structure_Å": "Pt1 0.00 0.00 1.40; C2 0.84 2.83 1.66; O3 1.11 2.99 2.77; C4 -1.72 0.84 1.86; O5 -2.12 1.10 2.95; Cl6 2.16 -1.67 1.90; Pt(s) -1.20 -1.41 -1.07; Pt(s) 0.35 1.05 -1.07; Si(s) -1.95 0.81 -0.02; Si(s) 0.54 3.31 -0.16; Si(s) 2.83 -2.15 -0.10"}}, "doubts": ["Some of these results are doubtful; see the notes after them."], "notes_on_the_results": {"doubts": ["PtCl(CO)2* is 0.20 eV higher in rev-vdW-DF2 in the lowest pose found with no bond past the usual limit."]}, "run_times": ["a search for a fragment's poses with the learned potential PET-MAD (102 atoms): 1,628 s on 16 vCPUs (Intel Xeon).", "a search for a step's saddles with the learned potential PET-MAD, 2 runs (102 atoms): 1,162 to 1,612 s each on 16 vCPUs (AMD EPYC, Intel Xeon).", "rev-vdW-DF2 search for a saddle and its ends in our DFT code, with the learned potential PET-MAD choosing the steps, 5 runs (102 atoms): 906 to 3,989 s each on 16 vCPUs (AMD EPYC, Intel Xeon).", "rev-vdW-DF2 relaxation of a slab in our DFT code (96 atoms): 43 s on 16 vCPUs (AMD EPYC).", "rev-vdW-DF2 single point on a slab in our DFT code, with a search for lower electronic states, 3 runs (96 to 102 atoms): 25 to 316 s each on 16 vCPUs (AMD EPYC).", "r²SCAN+rVV10 single point on a slab in our DFT code, with a search for lower electronic states, 2 runs (96 to 102 atoms): 137 to 233 s each on 16 vCPUs (AMD EPYC).", "optB88-vdW single point on a slab in our DFT code, with a search for lower electronic states, 2 runs (96 to 102 atoms): 42 to 73 s each on 16 vCPUs (AMD EPYC, Intel Xeon).", "RPBE single point on a slab in our DFT code, with a search for lower electronic states, 2 runs (96 to 102 atoms): 25 to 26 s each on 16 vCPUs (AMD EPYC).", "searches for saddles and their ends with a learned potential, and not DFT (102 atoms): 31 s on one shared H100.", "rev-vdW-DF2 force constants of an adsorbate by finite differences in our DFT code (102 atoms): 1,292 s on 16 vCPUs (Intel Xeon)."]}